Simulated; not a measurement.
{"formula": "Pt2CuAl", "space_group": "P4/mmm", "property": "optical response and colour of a metal", "method": {"name": "r²SCAN", "program": "dft", "known_error": "In our tests on 21 metals, its reflectance near 633 nm missed the measured one by 4 percentage points in the median, but by 19 to 28 in copper, TiN and AuAl₂, and in an earlier test by 38 in VN."}, "notes": ["The spectrum is that of independent particles, without local fields or spin–orbit coupling. The free electrons' damping isn't calculated, but taken as 0.1 eV. The transitions between bands are smeared by 0.1 eV, and their lifetimes, which would smooth peaks and dips, are left out.", "A reflectance is a flat surface's at normal incidence, and the colour is that of its mirror reflection in daylight. They and ε are means over polarisations. The film is free-standing and has that mean ε, and the sunlight is AM1.5G. The sphere is far smaller than the wavelength, and a value for a range is a mean over photon energy.", "r²SCAN puts the filled d bands of Cu too high, so any transitions from them begin too low, in a true metal by some tenths of an eV.", "The lowest plasmon is taken as the first energy at which ε₁ rises through zero with an ε₂ under 2, or under 5 if that zero is sharp. The strongest peak of energy loss can lie far higher. Over 8 eV ε₁ often grazes zero, so the plasmon can be many eV wide, and another zero could have counted. Its energy hasn't been tested against measurement.", "The remaining notes are on the crystal's structure and ground state.", "A real form can lie above another if it is made at high pressure or temperature. DFT can also misrank two forms, as r²SCAN puts rutile above anatase, and hcp Co above bcc."], "caution": "The crystal's structure or ground state is in some doubt; see the notes after the results.", "structure": {"cell": {"a": 3.966, "c": 3.497}, "sites": [["Pt", "2e", 0, 0.5, 0.5], ["Cu", "1a", 0, 0, 0], ["Al", "1c", 0.5, 0.5, 0]], "relaxed_in": "r²SCAN", "starting_structure": "a calculated one from the Materials Project"}, "values": {"unscreened_plasma_energy_of_free_electrons_eV": 4.37, "least_unscreened_plasma_energy_over_polarisations_eV": 3.84, "polarisation_of_plasmon_and_onset": "along c", "lowest_plasmon_eV": 18.61, "interband_onset_eV": null, "reflectance_percent": {"450 nm": 55, "550 nm": 58, "633 nm": 62, "650 nm": 63}, "permittivity_at_633_nm": {"ε1": -5.3, "ε2": 23}, "interband_ε2": {"0.5 eV": 19, "0.75 eV": 33, "1 eV": 54, "1.25 eV": 52, "1.5 eV": 33, "2 eV": 22, "3 eV": 13, "5 eV": 5.7}, "plasmonic_quality_−ε1/ε2_at_633_nm": 0.23, "colour_CIELAB": {"L*": 81, "a*": 1, "b*": 3, "C*": 4}, "sunlight_absorbed_by_an_opaque_piece_percent": 38, "daylight_through_a_10_nm_film_percent": 22, "width_of_hyperbolic_range_eV": 0.0, "absorption_of_a_small_sphere_in_water_um2_per_um3": {"400 to 700 nm": 15, "700 to 1350 nm": 3.4}, "mean_interband_ε2_from_800_to_2500_nm": 41}, "ground_state": {"method": "r²SCAN", "program": "dft", "energy_above_hull_meV_per_atom": 11, "magnetic_order": "none"}, "notes_on_the_results": {"notes": ["The free electrons' plasma energy is 4.37 eV (3.8 across c and 5.3 along c). The plasmon is given for light polarised along c, where the crystal conducts best. That polarisation's ε₁ first rises through zero at 0.64 eV, but with an ε₂ of 43 that is too damped to count as a plasmon. The lowest zero that is sharp, or has little loss, is the plasmon at 18.61 eV.", "Up to 8 eV, the mean ε₂ of the transitions between bands has local peaks of 54 at 1.1 eV and 6.6 at 6.7 eV. For light polarised along c, the ε₂ of the transitions between bands is already over 1 at 0.3 eV, the lowest energy that is looked at, so no onset is given. A clear window, in which it stays under 1 just above the plasmon, is looked for only where the plasmon lies under 5 eV.", "At 633 nm, by axis, ε is −1.5 + 26i across c and −13 + 18i along c. Depending on the polarisation, it reflects 59% across c and 69% along c, a contrast of 10 points.", "The absorption of a small sphere of it in water has no strong, clear peak between 0.5 and 5 eV, but rises to 70 μm² per μm³ by 5 eV. The sphere's plasmon needs ε₁ near −3.5 and a small ε₂.", "From 6.96 eV to 7.82 eV, ε₁ is negative for one polarisation and positive for another, and that is the widest of several such stretches. But to count as hyperbolic it has to be larger in size than ε₂ in both, and no such range is 0.05 eV wide. Within that stretch it comes nearest at 7.34 eV, where ε is 0.72 + 6.5i across c and −0.66 + 6.0i along c.", "The remaining notes are on the crystal's structure and ground state.", "The crystal lies 11 meV per atom above another structure of this formula, one from Alexandria in space group I4/mmm."]}, "run_times": {"this_property": ["r²SCAN single point with independent-particle optics (4 atoms, 1,024 k-points, 28 empty bands): 1.8 min on 4 vCPUs (AMD EPYC)."]}}